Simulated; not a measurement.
{"formula": "Zn2MoO4(SeO3)", "space_group": "P2_1", "property": "Pockels effect", "method": {"name": "r²SCAN perturbation theory for χ⁽²⁾, the Raman tensors, the Born charges and the vibrations at Γ, in a clamped cell at 0 K and at low optical frequency", "program": "The DFT code, with our own scripts for combining those by Veithen, Gonze and Ghosez's formula", "known_error": "In our tests on ten bulk crystals with gaps over 1.5 eV in r²SCAN, a main entry was typically 16% from the measured one and 0.6 to 1.3 times it, but three or four times off against films of AlN and GaN, and other entries were rougher."}, "notes": ["r is in Voigt's notation, with x along a, y along b and z normal to both. Symmetry gives the entries that aren't listed, and all change sign in the inverted crystal.", "Each largest value is over all polarisations of the light and directions of the field. The field's sense, which isn't given, is the one that makes r positive, and its parts' signs follow that.", "A field E changes the refractive index n by −n³rE/2.", "The electrons' and the ions' parts are given for the six largest entries only.", "r²SCAN can make the gap of an oxide of Zn far too narrow and the electrons' response too large, as in our tests it made ZnO's d₃₃ three times what Zu et al. (arXiv:2304.14532) measured.", "The remaining notes are on the crystal's structure and ground state.", "In a wide-gap oxide of Ti, V, Nb, Ta, Mo or W, the gap in r²SCAN is typically 0 to 15% below the measured edge of absorption, by our tests."], "values": {"largest_r_pm_per_V": 2.57, "largest_n3r_pm_per_V": 17.7, "largest_n3r_over_the_permittivity_along_the_field_pm_per_V": 2.03, "of_the_largest_r": {"light_polarised": "at θ = 26° from z and φ = 0° from x", "field": "along b", "electrons_part_pm_per_V": 0.19, "ions_part_pm_per_V": 2.38, "clamped_permittivity_along_the_field": 8.73, "vibrations_that_give_most": [{"frequency_cm-1": 105, "part_pm_per_V": 0.89, "kinetic_energy": "33% on Zn, 31% on O, 21% on Se and 14% on Mo"}]}, "r_pm_per_V": {"r32": 2.12, "r43": 1.06, "r52": 0.94, "r41": 0.75, "r12": 0.64, "r63": 0.57, "r61": 0.42, "r22": 0.05}, "electrons_parts_pm_per_V": {"r32": 0.25, "r43": 0.25, "r52": -0.1, "r41": -0.1, "r12": 0.34, "r63": -0.1}, "ions_parts_pm_per_V": {"r32": 1.87, "r43": 0.8, "r52": 1.03, "r41": 0.85, "r12": 0.3, "r63": 0.67}, "refractive_indices_for_light_polarised": {"along b": 1.871, "at θ = 50° from z and φ = 180° from x": 1.89, "at θ = 40° from z and φ = 0° from x": 1.904}}, "structure": {"cell": {"a": 5.146, "b": 8.321, "c": 7.228, "beta": 98.66}, "sites": [["Zn", "2a", 0.0345, 0, 0.2726], ["Zn", "2a", 0.4394, 0.1767, 0.9853], ["Mo", "2a", 0.4272, 0.665, 0.4836], ["Se", "2a", 0.0391, 0.8783, 0.8854], ["O", "2a", 0.1664, 0.3426, 0.9512], ["O", "2a", 0.2043, 0.6993, 0.8799], ["O", "2a", 0.2206, 0.514, 0.5517], ["O", "2a", 0.2522, 0.846, 0.4498], ["O", "2a", 0.2594, 0.9773, 0.0489], ["O", "2a", 0.2946, 0.1869, 0.338], ["O", "2a", 0.478, 0.109, 0.7327]], "relaxed_in": "r²SCAN", "starting_structure": "a measured one from the Crystallography Open Database"}, "ground_state": {"method": "r²SCAN", "program": "dft", "energy_above_hull_meV_per_atom": 0, "magnetic_order": "none"}, "notes_on_the_results": {"notes": ["The electrons' response keeps r²SCAN's own gap, which is about 4.2 eV on its k-mesh, though a mesh can miss the band edges. The cell is clamped, as above its acoustic resonances, so the part that a piezoelectric strain adds is left out.", "The product n³r is largest for about the same light and field as r.", "The ratio of n³r to the clamped permittivity along the field is largest for about the same light and field as r."]}, "run_times": {"this_property": ["r²SCAN DFPT Raman tensors and χ⁽²⁾ with their ground state (22 atoms, 18 k-points, 36-point k-mesh for the density and further k-points of its own for the field's response): 98 s on 16 vCPUs (AMD EPYC).", "r²SCAN DFPT Γ-point phonons, permittivity and Born charges with their ground state (22 atoms, 36 k-points, further k-points of its own for the field's response): 1.8 min on 16 vCPUs (AMD EPYC).", "Together these used 54 vCPU-minutes."]}}